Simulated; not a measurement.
{"formula": "Ba2ZnHfSe5", "space_group": "Cmc2_1", "property": "Bader charges", "method": {"name": "r²SCAN+rVV10, with Bader's analysis of the density", "program": "our DFT code", "known_error": "In our tests on over 100 crystals, our DFT code's and VASP's mean charges of an element differed by 0.01 e in the median, and by about 0.3 e at most, in perchlorates, where our DFT code's match a calculation with all the electrons."}, "notes": ["Sites are numbered by element in the order of the structure's list, and are given only where an element's atoms differ by 0.05 e or more.", "A Bader charge is not an oxidation state: in a salt it's usually smaller, and in an alloy it also counts how the atoms share the space.", "Our own script averages the atoms' charges, and gives any maximum of the density on a bond between two like atoms of a non-metal or metalloid to those atoms.", "The values leave out spin–orbit coupling."], "caution": "The crystal's structure or ground state is in some doubt; see the notes after the results.", "structure": {"cell": {"a": 4.105, "b": 18.582, "c": 13.037}, "sites": [["Ba", "4a", 0, 0.1139, 0], ["Ba", "4a", 0, 0.1268, 0.3773], ["Zn", "4a", 0, 0.4418, 0.2464], ["Hf", "4a", 0, 0.2077, 0.6736], ["Se", "4a", 0, 0.0614, 0.6432], ["Se", "4a", 0, 0.2886, 0.0381], ["Se", "4a", 0, 0.305, 0.3138], ["Se", "4a", 0, 0.3469, 0.6855], ["Se", "4a", 0, 0.4995, 0.4084]], "relaxed_in": "r²SCAN+rVV10", "starting_structure": "a calculated one from the Alexandria database"}, "values": {"mean_charges_e": {"Ba": 1.44, "Zn": 0.78, "Hf": 2.12, "Se": -1.16}, "charges_of_unlike_sites_e": {"Se1": -1.0, "Se2": -1.21, "Se3": -1.2, "Se4": -1.24, "Se5": -1.15}, "mean_basin_volumes_Å3": {"Ba": 26.4, "Zn": 14.8, "Hf": 13.7, "Se": 33.5}}, "ground_state": {"method": "r²SCAN+rVV10", "program": "our DFT code", "energy_above_hull_meV_per_atom": 29, "magnetic_order": "none"}, "notes_on_the_results": {"notes": ["The remaining notes are on the crystal's structure and ground state.", "At its size, the gap in r²SCAN+rVV10 is typically 20 to 40% too narrow, by our tests, and can be under half the real one."]}, "run_times": {"this_property": ["Our DFT code, r²SCAN+rVV10 single point with Bader charges (18 atoms, 80 k-points): 32 s on 16 vCPUs (AMD EPYC)."]}}